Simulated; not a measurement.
{"formula": "Ti2PdPt", "space_group": "P4/mmm", "property": "optical response and colour of a metal", "method": {"name": "r²SCAN", "program": "dft", "known_error": "In our tests on 21 metals, its reflectance near 633 nm missed the measured one by 4 percentage points in the median, but by 19 to 28 in copper, TiN and AuAl₂, and in an earlier test by 38 in VN."}, "notes": ["The spectrum is that of independent particles, without local fields or spin–orbit coupling. The free electrons' damping isn't calculated, but taken as 0.1 eV. The transitions between bands are smeared by 0.1 eV, and their lifetimes, which would smooth peaks and dips, are left out.", "A reflectance is a flat surface's at normal incidence, and the colour is that of its mirror reflection in daylight. They and ε are means over polarisations. The film is free-standing and has that mean ε, and the sunlight is AM1.5G. The sphere is far smaller than the wavelength, and a value for a range is a mean over photon energy.", "These are the figures of the magnetic order that is given, and can change much with that order. The plasma energy and colour can be far off if the moments are false.", "The lowest plasmon is taken as the first energy at which ε₁ rises through zero with an ε₂ under 2, or under 5 if that zero is sharp. The strongest peak of energy loss can lie far higher. Over 8 eV ε₁ often grazes zero, so the plasmon can be many eV wide, and another zero could have counted. Its energy hasn't been tested against measurement.", "The remaining notes are on the crystal's structure and ground state.", "r²SCAN can give a metal moments that are too large, or that the real one lacks, and can choose the wrong order."], "values": {"unscreened_plasma_energy_of_free_electrons_eV": 5.14, "least_unscreened_plasma_energy_over_polarisations_eV": 4.78, "polarisation_of_plasmon_and_onset": "along c", "lowest_plasmon_eV": 11.74, "interband_onset_eV": null, "reflectance_percent": {"450 nm": 48, "550 nm": 52, "633 nm": 60, "650 nm": 61}, "permittivity_at_633_nm": {"ε1": -7.0, "ε2": 18}, "interband_ε2": {"0.5 eV": 50, "0.75 eV": 40, "1 eV": 43, "1.25 eV": 36, "1.5 eV": 31, "2 eV": 17, "3 eV": 13, "5 eV": 12}, "plasmonic_quality_−ε1/ε2_at_633_nm": 0.39, "colour_CIELAB": {"L*": 78, "a*": 4, "b*": 5, "C*": 7}, "sunlight_absorbed_by_an_opaque_piece_percent": 38, "daylight_through_a_10_nm_film_percent": 27, "width_of_hyperbolic_range_eV": 0.0, "absorption_of_a_small_sphere_in_water_um2_per_um3": {"400 to 700 nm": 17, "700 to 1350 nm": 4.7}, "mean_interband_ε2_from_800_to_2500_nm": 39}, "structure": {"cell": {"a": 4, "c": 3.849}, "sites": [["Ti", "2e", 0, 0.5, 0.5], ["Pd", "1a", 0, 0, 0], ["Pt", "1c", 0.5, 0.5, 0]], "relaxed_in": "r²SCAN", "starting_structure": "a calculated one from the Alexandria database"}, "ground_state": {"method": "r²SCAN", "program": "dft", "energy_above_hull_meV_per_atom": 24, "magnetic_order": "antiferromagnetic"}, "notes_on_the_results": {"notes": ["The free electrons' plasma energy is 5.14 eV (4.8 across c and 5.8 along c). The plasmon is given for light polarised along c, where the crystal conducts best. That polarisation's ε₁ first rises through zero at 2.26 eV, but with an ε₂ of 11 that is too damped to count as a plasmon. The lowest zero that is sharp, or has little loss, is the plasmon at 11.74 eV.", "For light polarised along c, the ε₂ of the transitions between bands is already over 1 at 0.3 eV, the lowest energy that is looked at, so no onset is given. A clear window, in which it stays under 1 just above the plasmon, is looked for only where the plasmon lies under 5 eV.", "At 633 nm, by axis, ε is −8.7 + 21i across c and −3.7 + 13i along c. Depending on the polarisation, it reflects 64% across c and 53% along c, a contrast of 10 points by the unrounded values.", "The absorption of a small sphere of it in water has no strong, clear peak between 0.5 and 5 eV, but rises to 50 μm² per μm³ by 5 eV. The sphere's plasmon needs ε₁ near −3.5 and a small ε₂.", "From 2.26 eV to 4.84 eV, ε₁ is negative for one polarisation and positive for another. But to count as hyperbolic it has to be larger in size than ε₂ in both, and no such range is 0.05 eV wide. Within that stretch it comes nearest at 4.52 eV, where ε is −3.6 + 11i across c and 7.2 + 16i along c."]}, "run_times": {"this_property": ["r²SCAN single point with independent-particle optics (8 atoms, 1,728 k-points, 140 bands, k·p interpolation between the k-points, spin-polarised): 1.8 min on 16 vCPUs (AMD EPYC)."]}}